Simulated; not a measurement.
{"formula": "Ca2V2O7", "space_group": "P-1", "property": "refractive index and optical absorption", "method": {"name": "r²SCAN by independent particles, moved to HSE06's gap, without excitons, local fields, phonons or spin–orbit coupling", "program": "dft", "known_error": "In our tests on 54 crystals with direct gaps over 1.2 eV, it missed the refractive index measured below the gap by 3% on average, while Abbe numbers were about a quarter too high, and absorption near the edge was often only half the measured."}, "notes": ["The onsets share the error of HSE06's gap. In our tests on 35 oxides of early transition metals to which it gave over 4 eV, HSE06's gap was always wider than the measured one, mostly an edge of absorption, by 1.0 eV on average.", "Coordinates of k are in the reciprocal axes of the conventional cell.", "The remaining notes are on the crystal's structure and ground state.", "In our tests on thirteen oxides of pentavalent V, the gap in r²SCAN was from 13% narrower than the measured one to 30% wider, and more often wider."], "structure": {"cell": {"a": 6.661, "b": 6.942, "c": 7.023, "alpha": 85.83, "beta": 63.81, "gamma": 82.68}, "sites": [["Ca", "2i", 0.236, 0.448, 0.2374], ["Ca", "2i", 0.244, 0.841, 0.8293], ["V", "2i", 0.2246, 0.9492, 0.3447], ["V", "2i", 0.3021, 0.3335, 0.7337], ["O", "2i", 0.0384, 0.9045, 0.63], ["O", "2i", 0.1402, 0.1809, 0.9214], ["O", "2i", 0.1555, 0.4465, 0.6036], ["O", "2i", 0.2547, 0.7861, 0.1711], ["O", "2i", 0.3643, 0.5061, 0.8603], ["O", "2i", 0.3886, 0.1294, 0.2379], ["O", "2i", 0.4524, 0.8, 0.4364]], "relaxed_in": "r²SCAN", "starting_structure": "a calculated one from the Materials Project"}, "values": {"refractive_index_at_long_wavelengths": 1.99, "electronic_permittivity": 3.98, "refractive_index_at_589_nm": 2.05, "refractive_index_at_589_nm_by_polarisation": {"at 17° from c": 1.98, "at 50° from a": 2.08, "at 27° from b": 2.08}, "birefringence_at_long_wavelengths": 0.089, "birefringence_at_589_nm": 0.099, "abbe_number": 27, "onset_of_direct_absorption_at_1_per_μm_eV": 4.67, "onset_above_band_gap_eV": 0.11, "onset_of_direct_absorption_at_10_per_μm_eV": 4.9, "direct_absorption_at_589_nm_per_μm": 0, "efficiency_of_an_ideal_solar_cell_0.5_μm_thick_by_direct_absorption_percent": 0.0}, "ground_state": {"method": "r²SCAN", "program": "dft", "energy_above_hull_meV_per_atom": 0, "magnetic_order": "none"}, "notes_on_the_results": {"notes": ["Every transition is moved up by 1.33 eV, which makes the least direct gap 4.59 eV, as in HSE06. The band gap in HSE06 is 4.56 eV, and without phonons nothing is absorbed between the two.", "The transition across r²SCAN's least direct gap, at the zone-boundary point k = (0, 0.5, 0.5), is forbidden or nearly so: its Kane energy 2|p|²/m is under 0.01 eV. The first transition at that point whose mean Kane energy is 1 eV or more lies 2.78 eV higher.", "The polarisations' onsets lie close together: their spread, from where one reaches 1 per μm to where all do, is 0.08 eV.", "Up to 12 eV, the mean ε₂, smoothed, has peaks of 5.2 at 6.0 eV, 5.6 at 7.4 eV and 5.5 at 8.7 eV."]}, "run_times": {"this_property": ["HSE06 single point with band energies (22 atoms, 3×3×3 k-mesh, bands at 2 k-points): 98 s on 16 vCPUs (AMD EPYC).", "r²SCAN single point with independent-particle optics, 2 runs (22 atoms, 64 k-points): 18 s (1 k-point for the optics, 74 empty bands) and 4.9 min (104 empty bands) on 16 vCPUs (AMD EPYC).", "Together these used 1.8 vCPU-hours."]}}